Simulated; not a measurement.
{"step": "AlH3(N(CH3)3)* → AlH2(N(CH3)3)* + H*", "face": "Ni₂Al₃(10-11)", "about": "Part of a network of reactions for the thermal atomic layer deposition of Ni2Al3 on itself. The slab was cut from the crystal at rev-vdW-DF2's lattice (a = 4.023, c = 4.895 Å), and is 8.5 Å thick, with its lowest 56% of atoms held and Al outermost. In rev-vdW-DF2 it had the lowest surface energy of 27 endings of 9 low-index faces that aren't polar, each in its smallest cell, at chemical potentials midway between those of the film's equilibria with its two neighbouring solids. In rev-vdW-DF2's tests of this slab with Cl, CO and an adatom, a finer k-mesh than the energies' moved an energy of adsorption by up to 0.01 eV (0.9%), a wider cell (where the site was the same) by 0.01 eV (0.9%), and more held layers by 0.04 eV (2.9%), where the percentages are of those energies' mean size.", "method": "Plane-wave PAW DFT in our DFT code. rev-vdW-DF2 made the structures and vibrations, from starts that learned potentials proposed, and r²SCAN+rVV10, optB88-vdW and RPBE are single points on those structures. optB88-vdW is close kin to rev-vdW-DF2, so their agreement shows little, and RPBE has no dispersion, so it binds large fragments too weakly. A star marks what is adsorbed. Each fragment is alone in its cell on a clean face, where a film that grows is crowded and rough. Energies are electronic, with no zero-point energy unless they say so. The slab is Al60Ni30, with its lowest 50 atoms held, in a cell of 1.21 nm² by 27.5 Å, with a dipole correction. Its k-mesh is 2×2 shifted for structures and 3×3 for energies, which are extrapolated from a Gaussian smearing of 0.2 eV. Each energy had a search for lower electronic states. rev-vdW-DF2's also tested for a magnet, and the other methods have spin only where it found one. Wavenumbers are with the slab held still, so by the reduced mass the stretch of a bond to one of its atoms is too low, by up to about half where that atom is much the lighter. Reactants and products are each at their lowest found, and apart, from runs that aren't among those timed here. For a metal complex that any cycle doses, a whole silane, H2, O2, O3 and N2O, that is only among the forms in which it lands from the gas. Free molecules and solids were relaxed in rev-vdW-DF2 too, in cells and meshes of their own, and each method has one cutoff for them and the slab. Atoms count as bonded within 1.22 times the sum of their covalent radii plus 0.1 Å, and hollows of different stacking aren't told apart.", "search": "The learned potential PET-MAD began 18 scans and 40 guesses with the bonds half made, and refined the lowest, which it also tried at 24 other places. Another learned potential climbed from 32 copies of the lowest tops. DFT tried 4 of the lowest paths, and a lower one may exist. Moves between sites and conformers are taken to be faster than the step. One calculator jumped between all these structures, which is the likely cause of any warning on its trajectory's energy.", "known_errors": ["Against 15 barriers of small molecules on Ru, Rh, Ir and NiAl, derived from measurements (three are those of functionals that match molecular beams, one of them RPBE), the mean absolute error was 0.41 eV (46% of the mean size) in rev-vdW-DF2, 0.50 (55%) in r²SCAN+rVV10, 0.35 (39%) in optB88-vdW and 0.16 (18%) in RPBE. On average rev-vdW-DF2 put the 7 from the gas 0.56 eV (77%) too low, the 5 splittings on the surface 0.29 eV (31%) too low and the 3 recombinations 0.28 eV (22%) too high. In rev-vdW-DF2, 29 differences between them of over 0.2 eV (0.87 on average) were 58% off, and 86% had the right sign. So rev-vdW-DF2 missed our pass mark (0.2 eV and 25%, with differences under 50% off and 85% right in sign). RPBE met it. Trends between faces are barely tested. No measured case had a halogen, a precursor or a large ligand, or was on Mo or a silicide.", "In all 26 whole reactions that were checked against tabulated enthalpies (of metal halides, carbonyls and RuO₄), all four methods put the way from the gaseous precursor to the film too far uphill, by a mean 1.6 to 1.9 eV a molecule (47% to 57% of the mean size). Their spread doesn't show this error, and how it's shared among the steps is unknown.", "A random 162 steps were searched again on PET-MAD alone, about three times as hard and from another seed. In rev-vdW-DF2 its top was over 0.1 eV lower (about 14% of a typical barrier) in 24, and that much higher in 11. Only 10 of the lower ones were converged saddles that lead to the products, and those were at most 0.5 eV lower.", "As a test of the program alone, VASP made r²SCAN+rVV10 single points on the same structures for 1099 steps of smaller fragments without spin. Its barriers differed from our DFT code's by a mean 0.004 eV (0.6% of their mean size), and by at most 0.03."], "outcome": "The top is a saddle that was converged on DFT's forces, with a negative curvature along its mode. DFT relaxations from its two sides gave the structures before and after it. Those could stop at 0.05 eV/Å, so either may be a shelf and no true minimum.", "top_above_the_reactants_eV": {"rev-vdW-DF2": 0.49, "r²SCAN+rVV10": 0.61, "optB88-vdW": 0.49, "RPBE": 0.41, "range": "0.20 eV, 40% of their mean size (0.12 eV without RPBE)"}, "top_above_the_free_molecule_eV": {"rev-vdW-DF2": -1.58, "r²SCAN+rVV10": -1.81, "optB88-vdW": -1.54, "RPBE": -0.89, "range": "0.92 eV, 63% of their mean size (0.27 eV without RPBE)", "signs": "agree"}, "reaction_energy_eV": {"rev-vdW-DF2": 0.09, "r²SCAN+rVV10": 0.17, "optB88-vdW": 0.06, "RPBE": 0.03, "range": "0.14 eV, of values near zero (0.11 eV without RPBE)", "signs": "too near zero to tell"}, "rates": {"about": "By transition-state theory, at kT/h over the highest in free energy of the top and the two sides, with no tunnelling, diffusion or count of equivalent paths. Where two fragments meet, a constant is per site, and is to be multiplied by both coverages. The adsorbate's atoms vibrate harmonically on a rigid slab, with imaginary modes and those under 50 cm⁻¹ raised to that, which understates the entropy of what is loosely bound.", "°C": [200, 300, 400], "forward": {"rev-vdW-DF2_zero_point_change_to_the_top_eV": -0.1, "rev-vdW-DF2_prefactor_over_the_top_at_300_°C_per_s": "2.6e+13", "log10_rate_constant_per_s": {"rev-vdW-DF2": [9.1, 9.9, 10.5], "r²SCAN+rVV10": [7.9, 8.9, 9.7], "optB88-vdW": [9.1, 9.9, 10.5], "RPBE": [9.9, 10.6, 11.1], "range": [2.0, 1.7, 1.4], "range_without_RPBE": [1.2, 1.0, 0.8]}}, "backward": {"rev-vdW-DF2_zero_point_change_to_the_top_eV": -0.04, "rev-vdW-DF2_prefactor_over_the_top_at_300_°C_per_s": "1.3e+13", "log10_rate_constant_per_s": {"rev-vdW-DF2": [9.2, 9.9, 10.4], "r²SCAN+rVV10": [8.8, 9.6, 10.2], "optB88-vdW": [8.9, 9.6, 10.2], "RPBE": [9.4, 10.1, 10.5], "range": [0.6, 0.5, 0.3], "range_without_RPBE": [0.4, 0.3, 0.2]}}, "from_the_gas": {"about": "Of an ideal gas that is trapped at every collision, and then either leaves or takes this step, on 15 sites a nm².", "collisions_per_site_and_s_at_10_Pa": [8600.0, 7800.0, 7200.0], "log10_chance_per_collision": {"rev-vdW-DF2": [0.0, 0.0, 0.0], "r²SCAN+rVV10": [0.0, 0.0, 0.0], "optB88-vdW": [0.0, 0.0, 0.0], "RPBE": [0.0, 0.0, 0.0], "range": [0.0, 0.0, 0.0], "range_without_RPBE": [0.0, 0.0, 0.0]}}}, "in_rev-vdW-DF2": {"apart": {"AlH3(N(CH3)3)*": "Al to 4 Al and 1 Ni; H to 1 Al (×3)", "AlH2(N(CH3)3)*": "Al to 4 Al and 1 Ni; H to 1 Al (×2)", "H*": "H to 1 Al"}, "along_the_path": {"before": {"eV_against_the_top_on_the_structures_mesh": -0.45, "parting_Al1–H17_Å": 1.82, "bonded": "Al to 4 Al and 1 Ni; H to 1 Al (×3)"}, "top": {"eV_against_the_top_on_the_structures_mesh": 0.0, "parting_Al1–H17_Å": 2.98, "bonded": "Al to 4 Al and 1 Ni; H to 1 Al (×3)"}, "after": {"eV_against_the_top_on_the_structures_mesh": -0.38, "parting_Al1–H17_Å": 4.35, "bonded": "Al to 4 Al and 1 Ni; H to 1 Al (×3)"}}, "at_the_top": {"bonds_to_the_slab_Å": {"Al1–Al(s)": [2.58, 2.64, 2.76, 2.83], "Al1–Ni(s)": [2.88], "H15–Al(s)": [1.79], "H16–Al(s)": [1.81], "H17–Al(s)": [1.73]}, "own_bonds_Å": {"Al1–N6": 2.08, "C2–N6": 1.49, "N6–C7": 1.48, "N6–C11": 1.48, "Al1–H15": 1.74, "Al1–H16": 1.72}, "bader_charge_e": -1.29, "bader_charges_e": {"Al1": 1.18, "C2": 0.28, "N6": -1.13, "C7": 0.29, "C11": 0.28}, "work_function_eV": {"clean": 3.87, "with_it": 2.59}, "d_band_centre_of_the_bonded_atoms_when_clean_eV": -2.17, "largest_move_of_a_slab_atom_Å": 0.33, "wavenumbers_cm-1": "392i 40 51 53 98 158 166 236 254 260 287 288 321 410 411 484 534 593 659 792 980 985 1035 1077 1080 1133 1197 1212 1228 1230 1258 1312 1359 1388 1391 1422 1429 1431 1433 1449 1453 1461 2921 2923 2928 3003 3009 3011 3035 3038 3045", "structure_Å": "Al1 0.00 0.00 1.69; C2 1.62 -0.21 4.11; H3 2.33 0.42 3.56; H4 1.79 -1.26 3.82; H5 1.77 -0.09 5.20; N6 0.23 0.18 3.75; C7 -0.75 -0.67 4.46; H8 -0.65 -0.54 5.55; H9 -1.76 -0.40 4.15; H10 -0.57 -1.72 4.20; C11 0.01 1.61 4.10; H12 0.70 2.23 3.52; H13 0.19 1.76 5.18; H14 -1.02 1.89 3.85; H15 -1.55 0.80 1.69; H16 -0.68 -1.58 1.75; H17 2.08 -2.13 1.52; Ni(s) 0.05 -0.18 -1.18; Al(s) 1.27 1.56 0.08; Al(s) -1.03 -2.07 0.05; Al(s) 1.98 -1.12 0.12; Al(s) -1.53 1.30 -0.02"}}, "run_times": ["a search for a fragment's poses with the learned potential PET-MAD (107 atoms): 1,107 s on 16 vCPUs (Intel Xeon).", "a search for a step's saddles with the learned potential PET-MAD (107 atoms): 740 s on 16 vCPUs (Intel Xeon).", "rev-vdW-DF2 search for a saddle and its ends in our DFT code, with the learned potential PET-MAD choosing the steps, 2 runs (107 atoms): 1,011 to 1,065 s each on 16 vCPUs (AMD EPYC, Intel Xeon).", "rev-vdW-DF2 relaxation of a slab in our DFT code (90 atoms): 31 s on 16 vCPUs (AMD EPYC).", "rev-vdW-DF2 single point on a slab in our DFT code, with a search for lower electronic states, 3 runs (90 to 107 atoms): 22 to 587 s each on 16 vCPUs (AMD EPYC, Intel Xeon).", "r²SCAN+rVV10 single point on a slab in our DFT code, with a search for lower electronic states, 2 runs (90 to 107 atoms): 209 to 596 s each on 16 vCPUs (Intel Xeon).", "optB88-vdW single point on a slab in our DFT code, with a search for lower electronic states, 2 runs (90 to 107 atoms): 68 to 123 s each on 16 vCPUs (Intel Xeon).", "RPBE single point on a slab in our DFT code, with a search for lower electronic states, 2 runs (90 to 107 atoms): 77 to 205 s each on 16 vCPUs (Intel Xeon).", "searches for saddles and their ends with a learned potential, and not DFT (107 atoms): 20 s on one shared H100.", "rev-vdW-DF2 force constants of an adsorbate by finite differences in our DFT code, 3 runs (107 atoms): 506 to 829 s each on 16 vCPUs (AMD EPYC, Intel Xeon)."]}